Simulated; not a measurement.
{"formula": "Er2CuGe4O12", "space_group": "P-1", "property": "infrared spectrum", "method": {"name": "r²SCAN, from the harmonic vibrations at Γ and the Born charges, with those charges from Berry phases, and with the electronic permittivity in HSE06", "program": "our DFT code", "known_error": "In our tests of r²SCAN on 200 measured infrared and Raman lines of 41 crystals, half of the frequencies were within 1.6% and nine in ten within 7%, soft ones worst, but no intensity was compared with a measurement; none of those tests used our PAW files with 4f in the core or was on a magnet."}, "notes": ["In our tests HSE06's electronic permittivity was 5% below the measured one in MnO, and 7 to 25% below PBEsol+U's in four oxides.", "By symmetry, the optical modes are 27Ag, seen in Raman spectra alone; and 27Au, seen in infrared spectra alone.", "Only a few kinds of bond are examined in naming a mode's motion, so it may also stretch others.", "The lines are at their harmonic, transverse frequencies. Stability away from Γ wasn't calculated. Intensities are areas, averaged over directions and for a mole of the formula as it's written. A relative one has the largest as 100, and is null where symmetry forbids the line. Only the main shares of the kinetic energy are given.", "The remaining notes are on the crystal's structure and ground state.", "Er is calculated as trivalent, with its 4f electrons held in the core, so their moment and levels are left out. Its PAW file is pslibrary's, regenerated with an added f projector that was set by agreement with VASP.", "r²SCAN can choose the wrong magnetic order, or give one to a crystal that really has none."], "caution": "Some of these results are doubtful; see the notes after them.", "values": {"infrared_active_lines": 27, "strongest_line_cm-1": 761, "its_intensity_km_per_mol": 2051, "total_intensity_km_per_mol": 11980, "highest_polar_longitudinal_frequency_cm-1": 910, "lines": [{"frequency_cm-1": 79, "symmetry": "Ag", "relative_intensity": null, "raman_active": true, "kinetic_energy": "Er 46%, Ge 33%, O 21%"}, {"frequency_cm-1": 90, "symmetry": "Au", "relative_intensity": 0, "raman_active": false, "kinetic_energy": "Cu 63%, O 28%"}, {"frequency_cm-1": 107, "symmetry": "Ag", "relative_intensity": null, "raman_active": true, "kinetic_energy": "O 47%, Er 29%, Ge 23%", "motion": "bends Ge₄O₁₂ groups"}, {"frequency_cm-1": 116, "symmetry": "Ag", "relative_intensity": null, "raman_active": true, "kinetic_energy": "Er 47%, O 44%"}, {"frequency_cm-1": 125, "symmetry": "Ag", "relative_intensity": null, "raman_active": true, "kinetic_energy": "O 50%, Er 26%, Ge 24%", "motion": "bends Ge₄O₁₂ groups"}, {"frequency_cm-1": 128, "symmetry": "Au", "relative_intensity": 2, "raman_active": false, "kinetic_energy": "Er 45%, Ge 28%, O 24%"}, {"frequency_cm-1": 131, "symmetry": "Ag", "relative_intensity": null, "raman_active": true, "kinetic_energy": "Ge 41%, Er 34%, O 25%"}, {"frequency_cm-1": 140, "symmetry": "Au", "relative_intensity": 1, "raman_active": false, "kinetic_energy": "O 45%, Ge 25%, Cu 18%", "motion": "bends Ge₄O₁₂ groups"}, {"frequency_cm-1": 149, "symmetry": "Au", "relative_intensity": 3, "raman_active": false, "kinetic_energy": "Er 50%, Cu 20%, Ge 15%"}, {"frequency_cm-1": 151, "symmetry": "Ag", "relative_intensity": null, "raman_active": true, "kinetic_energy": "Ge 56%, O 24%, Er 19%"}, {"frequency_cm-1": 168, "symmetry": "Ag", "relative_intensity": null, "raman_active": true, "kinetic_energy": "Er 41%, O 30%, Ge 29%"}, {"frequency_cm-1": 185, "symmetry": "Au", "relative_intensity": 14, "raman_active": false, "kinetic_energy": "O 55%, Er 16%"}, {"frequency_cm-1": 196, "symmetry": "Ag", "relative_intensity": null, "raman_active": true, "kinetic_energy": "O 48%, Ge 37%, Er 15%"}, {"frequency_cm-1": 198, "symmetry": "Au", "relative_intensity": 5, "raman_active": false, "kinetic_energy": "O 32%, Er 28%, Cu 22%"}, {"frequency_cm-1": 215, "symmetry": "Au", "relative_intensity": 5, "raman_active": false, "kinetic_energy": "O 58%, Ge 30%", "motion": "bends Ge₄O₁₂ groups"}, {"frequency_cm-1": 220, "symmetry": "Ag", "relative_intensity": null, "raman_active": true, "kinetic_energy": "O 65%, Er 19%, Ge 17%", "motion": "bends Ge₄O₁₂ groups"}, {"frequency_cm-1": 227, "symmetry": "Au", "relative_intensity": 15, "raman_active": false, "kinetic_energy": "O 50%, Cu 33%, Ge 16%", "motion": "bends Ge₄O₁₂ groups"}, {"frequency_cm-1": 230, "symmetry": "Au", "relative_intensity": 15, "raman_active": false, "kinetic_energy": "O 71%, Ge 25%", "motion": "bends Ge₄O₁₂ groups"}, {"frequency_cm-1": 238, "symmetry": "Ag", "relative_intensity": null, "raman_active": true, "kinetic_energy": "O 69%, Ge 27%", "motion": "bends Ge₄O₁₂ groups"}, {"frequency_cm-1": 247, "symmetry": "Au", "relative_intensity": 7, "raman_active": false, "kinetic_energy": "O 56%, Ge 24%", "motion": "bends Ge₄O₁₂ groups"}, {"frequency_cm-1": 261, "symmetry": "Au", "relative_intensity": 16, "raman_active": false, "kinetic_energy": "O 72%, Ge 18%", "motion": "bends Ge₄O₁₂ groups"}, {"frequency_cm-1": 267, "symmetry": "Ag", "relative_intensity": null, "raman_active": true, "kinetic_energy": "O 60%, Ge 35%", "motion": "bends Ge₄O₁₂ groups"}, {"frequency_cm-1": 273, "symmetry": "Ag", "relative_intensity": null, "raman_active": true, "kinetic_energy": "Ge 57%, O 38%", "motion": "bends Ge₄O₁₂ groups"}, {"frequency_cm-1": 274, "symmetry": "Au", "relative_intensity": 4, "raman_active": false, "kinetic_energy": "Ge 49%, O 35%", "motion": "bends Ge₄O₁₂ groups"}, {"frequency_cm-1": 286, "symmetry": "Au", "relative_intensity": 8, "raman_active": false, "kinetic_energy": "O 53%, Ge 33%", "motion": "bends Ge₄O₁₂ groups"}, {"frequency_cm-1": 302, "symmetry": "Ag", "relative_intensity": null, "raman_active": true, "kinetic_energy": "O 65%, Ge 34%", "motion": "bends Ge₄O₁₂ groups"}, {"frequency_cm-1": 311, "symmetry": "Ag", "relative_intensity": null, "raman_active": true, "kinetic_energy": "O 84%", "motion": "bends Ge₄O₁₂ groups"}, {"frequency_cm-1": 314, "symmetry": "Au", "relative_intensity": 7, "raman_active": false, "kinetic_energy": "O 54%, Ge 27%", "motion": "bends Ge₄O₁₂ groups"}, {"frequency_cm-1": 330, "symmetry": "Au", "relative_intensity": 4, "raman_active": false, "kinetic_energy": "O 52%, Ge 36%", "motion": "bends Ge₄O₁₂ groups"}, {"frequency_cm-1": 362, "symmetry": "Ag", "relative_intensity": null, "raman_active": true, "kinetic_energy": "O 71%, Ge 28%", "motion": "bends Ge₄O₁₂ groups"}, {"frequency_cm-1": 393, "symmetry": "Au", "relative_intensity": 17, "raman_active": false, "kinetic_energy": "O 86%", "motion": "bends Ge₄O₁₂ groups"}, {"frequency_cm-1": 401, "symmetry": "Ag", "relative_intensity": null, "raman_active": true, "kinetic_energy": "O 93%", "motion": "bends Ge₄O₁₂ groups"}, {"frequency_cm-1": 407, "symmetry": "Ag", "relative_intensity": null, "raman_active": true, "kinetic_energy": "O 81%, Ge 18%", "motion": "bends Ge₄O₁₂ groups"}, {"frequency_cm-1": 420, "symmetry": "Au", "relative_intensity": 55, "raman_active": false, "kinetic_energy": "O 81%, Ge 15%", "motion": "bends Ge₄O₁₂ groups"}, {"frequency_cm-1": 434, "symmetry": "Ag", "relative_intensity": null, "raman_active": true, "kinetic_energy": "O 94%", "motion": "bends Ge₄O₁₂ groups"}, {"frequency_cm-1": 453, "symmetry": "Au", "relative_intensity": 70, "raman_active": false, "kinetic_energy": "O 78%"}, {"frequency_cm-1": 491, "symmetry": "Au", "relative_intensity": 13, "raman_active": false, "kinetic_energy": "O 89%", "motion": "bends Ge₄O₁₂ groups"}, {"frequency_cm-1": 492, "symmetry": "Ag", "relative_intensity": null, "raman_active": true, "kinetic_energy": "O 92%", "motion": "bends Ge₄O₁₂ groups"}, {"frequency_cm-1": 545, "symmetry": "Au", "relative_intensity": 21, "raman_active": false, "kinetic_energy": "O 76%, Ge 23%", "motion": "stretches Ge–O"}, {"frequency_cm-1": 545, "symmetry": "Ag", "relative_intensity": null, "raman_active": true, "kinetic_energy": "O 94%", "motion": "bends Ge₄O₁₂ groups"}, {"frequency_cm-1": 561, "symmetry": "Ag", "relative_intensity": null, "raman_active": true, "kinetic_energy": "O 66%, Ge 34%", "motion": "stretches Ge–O"}, {"frequency_cm-1": 564, "symmetry": "Au", "relative_intensity": 5, "raman_active": false, "kinetic_energy": "O 90%", "motion": "bends Ge₄O₁₂ groups"}, {"frequency_cm-1": 737, "symmetry": "Au", "relative_intensity": 76, "raman_active": false, "kinetic_energy": "O 86%", "motion": "stretches Ge–O"}, {"frequency_cm-1": 746, "symmetry": "Ag", "relative_intensity": null, "raman_active": true, "kinetic_energy": "O 89%", "motion": "stretches Ge–O"}, {"frequency_cm-1": 761, "symmetry": "Au", "relative_intensity": 100, "raman_active": false, "kinetic_energy": "O 86%", "motion": "stretches Ge–O"}, {"frequency_cm-1": 773, "symmetry": "Au", "relative_intensity": 81, "raman_active": false, "kinetic_energy": "O 86%", "motion": "stretches Ge–O"}, {"frequency_cm-1": 779, "symmetry": "Ag", "relative_intensity": null, "raman_active": true, "kinetic_energy": "O 85%", "motion": "stretches Ge–O antisymmetrically"}, {"frequency_cm-1": 795, "symmetry": "Ag", "relative_intensity": null, "raman_active": true, "kinetic_energy": "O 90%", "motion": "stretches Ge–O antisymmetrically"}, {"frequency_cm-1": 806, "symmetry": "Au", "relative_intensity": 2, "raman_active": false, "kinetic_energy": "O 88%", "motion": "stretches Ge–O"}, {"frequency_cm-1": 833, "symmetry": "Ag", "relative_intensity": null, "raman_active": true, "kinetic_energy": "O 88%", "motion": "stretches Ge–O"}, {"frequency_cm-1": 851, "symmetry": "Ag", "relative_intensity": null, "raman_active": true, "kinetic_energy": "O 90%", "motion": "stretches Ge–O"}, {"frequency_cm-1": 858, "symmetry": "Au", "relative_intensity": 22, "raman_active": false, "kinetic_energy": "O 94%", "motion": "stretches Ge–O"}, {"frequency_cm-1": 884, "symmetry": "Au", "relative_intensity": 15, "raman_active": false, "kinetic_energy": "O 95%", "motion": "stretches Ge–O"}, {"frequency_cm-1": 891, "symmetry": "Ag", "relative_intensity": null, "raman_active": true, "kinetic_energy": "O 97%", "motion": "stretches Ge–O"}]}, "structure": {"cell": {"a": 4.923, "b": 7.14, "c": 7.844, "alpha": 66.59, "beta": 87.34, "gamma": 77.51}, "sites": [["Er", "2i", 0.0467, 0.7687, 0.4529], ["Cu", "1a", 0, 0, 0], ["Ge", "2i", 0.4197, 0.3821, 0.7932], ["Ge", "2i", 0.4612, 0.1644, 0.2247], ["O", "2i", 0.2169, 0.4235, 0.6024], ["O", "2i", 0.2257, 0.065, 0.3903], ["O", "2i", 0.2481, 0.0109, 0.7963], ["O", "2i", 0.2524, 0.7734, 0.1941], ["O", "2i", 0.2673, 0.3032, 0.0103], ["O", "2i", 0.409, 0.6574, 0.712]], "relaxed_in": "r²SCAN", "starting_structure": "a measured one from the Crystallography Open Database"}, "ground_state": {"method": "r²SCAN", "program": "our DFT code", "energy_above_hull_meV_per_atom": 29, "magnetic_order_without_4f_moments": "ferromagnetic", "kind_of_order_is_decided_in_this_method": false}, "notes_on_the_results": {"notes": ["The second strongest line, at 773 cm⁻¹, is 81% as strong as the strongest, so a small error could make them change places.", "The Born charges, as means over directions and each element's atoms, are 3.83 for Er, 1.92 for Cu, 3.45 for Ge and −1.95 for O. A line's dipole needn't follow from the mean Born charges, since their principal values run from 1.18 to 2.39 for Cu and from −3.10 to −1.10 for O.", "The remaining notes are on the crystal's structure and ground state.", "The magnetic order is undecided, since the lowest states are too close to rank with confidence.", "The gap depends on the order: in r²SCAN and on the same k-points, another state, with opposed spins and no net moment, has a gap that is 0.08 eV wider.", "Without a U, the gap in r²SCAN of a compound with moments on an open d shell can be several times too narrow."]}, "run_times": {"this_property": ["Our DFT code, r²SCAN finite-difference Γ-point phonons with their ground state (19 atoms, 72 k-points, spin-polarised): 25 min on 16 vCPUs (AMD EPYC).", "Our DFT code, r²SCAN single point with Berry-phase polarisation, 58 runs (19 atoms, 96 k-points, spin-polarised): 16 to 34 s each on 16 vCPUs (AMD EPYC), summing to 27 min.", "Our DFT code, HSE06 single point (19 atoms, 24 k-points, spin-polarised): 4.1 min on 16 vCPUs (AMD EPYC).", "Our DFT code, HSE06 DFPT permittivity and Born charges with their ground state (19 atoms, 24 k-points, spin-polarised): 16 min on 32 vCPUs (AMD EPYC).", "Together these used 24 vCPU-hours."]}}